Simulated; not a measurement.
{"material": "amorphous B₈₀H₂₀ at 2.102 g/cm³", "family": "covalent amorphous films", "design": {"base": "B", "second": "H", "second_percent": 20, "third": null, "third_percent": 0, "fourth": null, "fourth_percent": 0, "packing": 95}, "nominal_atomic_percent": {"B": 80.0, "H": 20.0}, "method": "One cell of this glass, which learned potentials quenched from the melt and DFT then relaxed. One cell's values scatter about the glass's. Springs hindered gas molecules from forming while it was hot, and where there is Si they also hinder any O from bonding to C or H. The density is an input. So fast a quench leaves far more dangling bonds than a real film has, and the composition may really crystallise or unmix. VASP then calculated the cells in r²SCAN+rVV10 at one k-point, without spin. A cell counts as relaxed if no force is over 0.15 eV/Å. A learned potential proposes how the ions follow a strain or a field, and directions in which it slides are pinned. That can leave one cell's modulus a fifth too high. The moduli are Voigt's averages, an upper bound. Neighbours are counted within 0.4 Å of the sum of their covalent radii but not across four-membered rings, and their means are over the atoms other than hydrogen. The mean bond length averages each kind of bond's median, and leaves out bonds to hydrogen. The formation energy is from the elements' crystals and molecules, whose runs had their own cutoff and k-meshes, with no correction. The electrons' responses are plain r²SCAN's. The spectrum is of independent electrons on a finer mesh, with the empty bands raised by HSE06's shift. The index is at 633 nm, from ε∞ in a finite field, with that spectrum's dispersion. A defect's absorption can pull a cell's index below √ε∞.", "check_against_measurements": {"summary": "Against measurements on deposited films, at their measured densities, this method's mean error, and its root-mean-square error in a change, were: Young's modulus 15% high and 31% (9 cases, and 4 with no value); index 31% high and 76% (10 cases, and 7 with no value); dielectric constant κ 4% low and 23% (13 cases, and 1 with no value). Over amorphous materials of all sorts, they were 1% high and 2% for 50 bond lengths, and 1% high and 13% for 53 coordination numbers. The index did no better than predicting no change. No formation energy or thermal conductivity was compared.", "properties": {"Young's modulus": {"bar": "missed, with an error in a change of 31%, against a bar of 22% and 143% for predicting no change", "least_change_taken_as_resolved": "37%"}, "dielectric constant κ": {"bar": "missed, with an error in a change of 23%, against a bar of 15% and 40% for predicting no change", "least_change_taken_as_resolved": "27%"}, "mean bond length": {"bar": "missed, with an error in a change of 2.7% among films, against a bar of 2% and 22% for predicting no change", "least_change_taken_as_resolved": "4%"}, "mean coordination number": {"bar": "missed, with an error in a change of 13% (15% among films), against a bar of 10% and 69% for predicting no change", "least_change_taken_as_resolved": "17%"}}, "failed": {"refractive index": "an error in a change of 76%, against a bar of 3.5% and 18% for predicting no change"}}, "caution": "Some of these results are doubtful; see the notes after them.", "atoms_in_the_cell": {"B": 93, "H": 23}, "density_g_per_cm3": 2.102, "youngs_modulus_gpa": 279.105, "mean_coordination": 6.065, "mean_bond_length_angstrom": 1.766, "formation_energy_ev_per_atom": 0.079, "pressure_gpa": 5.876, "bulk_modulus_gpa": 157.678, "shear_modulus_gpa": 115.813, "hse06_gap_between_levels_at_gamma_ev": 0.522, "failures": ["It gave no response to a field. Its ε∞ was very uneven or far too large, as a level in the gap can make it, and is left out."], "structure_from_the_learned_potential": {"cubic_cell_side_angstrom": 9.331, "positions_angstrom": {"B": [[5.198, 4.83, 5.718], [3.556, 9.082, 3.134], [6.544, 6.847, 0.779], [4.007, 2.928, 3.84], [6.536, 9.095, 4.091], [2.8, 7.561, 2.563], [3.627, 6.916, 9.281], [2.806, 7.458, 5.319], [0.302, 4.667, 4.809], [9.19, 9.064, 5.67], [9.126, 1.547, 8.645], [6.822, 1.247, 3.194], [6.749, 4.704, 4.704], [9.088, 7.633, 8.643], [2.185, 9.171, 7.827], [5.106, 6.904, 3.917], [5.061, 6.042, 0.653], [4.212, 3.273, 2.15], [5.832, 3.732, 1.933], [5.007, 9.256, 7.773], [3.831, 6.212, 3.019], [0.231, 4.699, 3.112], [0.743, 9.112, 4.014], [0.597, 6.784, 0.854], [6.573, 6.807, 7.151], [0.394, 1.234, 3.152], [5.012, 7.792, 1.041], [7.327, 9.148, 2.274], [3.601, 6.416, 7.61], [9.279, 7.601, 4.04], [5.518, 2.613, 3.099], [6.786, 2.981, 7.824], [8.22, 4.765, 2.098], [6.554, 8.587, 0.818], [0.442, 1.238, 4.878], [6.293, 5.74, 8.634], [2.242, 8.382, 3.968], [5.458, 3.326, 4.795], [4.492, 5.257, 8.586], [8.227, 2.134, 7.245], [0.558, 6.753, 7.046], [7.375, 4.44, 8.634], [9.135, 9.065, 2.339], [7.328, 9.132, 5.735], [8.205, 3.866, 7.191], [3.567, 8.652, 0.033], [5.045, 7.621, 6.841], [7.309, 6.187, 5.671], [6.54, 0.079, 8.631], [7.376, 6.284, 2.179], [2.196, 7.45, 6.861], [6.901, 1.291, 4.885], [9.145, 6.241, 5.563], [0.6, 0.013, 8.629], [8.181, 4.687, 5.708], [0.76, 6.081, 3.956], [0.335, 2.984, 7.739], [3.555, 9.022, 4.857], [4.489, 7.762, 2.58], [8.25, 1.304, 2.235], [3.635, 8.034, 7.827], [8.315, 2.135, 0.776], [6.562, 8.529, 7.163], [2.014, 0.009, 0.33], [3.818, 4.177, 5.04], [4.98, 8.585, 3.992], [8.221, 3.849, 3.972], [6.747, 4.821, 2.932], [7.359, 7.718, 8.638], [4.488, 7.651, 5.309], [6.603, 6.313, 3.871], [4.666, 4.995, 1.958], [2.308, 6.623, 3.915], [8.29, 2.132, 3.994], [5.211, 5.774, 7.121], [7.746, 7.666, 4.814], [1.905, 5.82, 7.641], [9.106, 4.416, 8.592], [7.856, 7.672, 3.079], [0.586, 8.505, 0.886], [0.532, 5.943, 8.65], [3.834, 6.068, 4.731], [5.11, 0.099, 0.28], [2.031, 5.999, 0.195], [6.966, 3.04, 0.221], [8.297, 1.282, 5.793], [3.443, 4.44, 3.169], [9.171, 6.279, 2.331], [0.401, 3.004, 0.147], [8.341, 3.897, 0.701], [0.624, 8.474, 7.116], [2.196, 7.62, 1.02], [7.374, 1.551, 8.684]], "H": [[2.327, 5.016, 0.788], [3.448, 0.609, 5.585], [4.88, 1.112, 0.843], [5.537, 1.364, 2.784], [2.305, 4.394, 2.909], [0.944, 3.97, 2.528], [3.611, 2.697, 1.305], [1.43, 3.02, 0.741], [1.328, 2.921, 7.092], [4.642, 0.877, 7.176], [5.953, 2.195, 5.444], [3.422, 0.703, 2.457], [1.325, 1.859, 5.371], [5.695, 2.959, 7.361], [1.261, 1.851, 2.625], [5.819, 3.214, 0.741], [1.128, 3.981, 5.304], [2.965, 3.884, 5.805], [2.059, 4.772, 7.111], [3.278, 2.072, 4.187], [4.018, 4.18, 8.704], [2.214, 1.016, 0.924], [2.519, 0.81, 7.239]]}}, "structure_relaxed_by_dft": {"cubic_cell_side_angstrom": 9.331, "positions_angstrom": {"B": [[5.128, 4.865, 5.725], [3.42, 9.052, 3.113], [6.509, 6.881, 0.711], [3.997, 2.952, 3.851], [6.464, 9.101, 4.061], [2.723, 7.537, 2.513], [3.562, 6.959, 9.273], [2.722, 7.331, 5.271], [0.25, 4.601, 4.761], [9.1, 9.128, 5.751], [9.065, 1.561, 8.622], [6.779, 1.252, 3.186], [6.712, 4.723, 4.688], [9.023, 7.674, 8.631], [2.175, 9.245, 7.887], [5.053, 6.875, 3.842], [5.013, 6.099, 0.64], [4.136, 3.258, 2.144], [5.728, 3.77, 1.786], [4.924, 9.293, 7.765], [3.783, 6.206, 2.908], [0.154, 4.643, 3.06], [0.591, 9.094, 3.995], [0.506, 6.812, 0.789], [6.521, 6.838, 7.123], [0.334, 1.267, 3.155], [4.95, 7.837, 1.006], [7.277, 9.189, 2.202], [3.537, 6.45, 7.607], [9.261, 7.53, 3.945], [5.508, 2.711, 3.062], [6.721, 3.008, 7.768], [8.169, 4.838, 1.996], [6.49, 8.609, 0.773], [0.394, 1.213, 4.888], [6.219, 5.754, 8.615], [2.109, 8.234, 3.945], [5.422, 3.385, 4.821], [4.391, 5.294, 8.598], [8.159, 2.143, 7.205], [0.497, 6.784, 6.992], [7.287, 4.458, 8.587], [9.061, 9.162, 2.243], [7.28, 9.122, 5.74], [8.149, 3.882, 7.164], [3.502, 8.716, 9.246], [4.984, 7.624, 6.813], [7.296, 6.213, 5.658], [6.479, 0.133, 8.593], [7.319, 6.305, 2.125], [2.148, 7.346, 6.814], [6.859, 1.282, 4.864], [9.121, 6.179, 5.55], [0.559, 0.04, 8.593], [8.146, 4.71, 5.684], [0.695, 6.026, 3.897], [0.274, 2.998, 7.698], [3.417, 8.924, 4.87], [4.424, 7.785, 2.54], [8.194, 1.351, 2.219], [3.552, 8.061, 7.748], [8.239, 2.161, 0.729], [6.5, 8.543, 7.156], [1.979, 0.04, 0.341], [3.77, 4.162, 5.053], [4.898, 8.589, 3.979], [8.152, 3.831, 4.023], [6.762, 4.733, 2.947], [7.315, 7.775, 8.617], [4.432, 7.582, 5.272], [6.581, 6.332, 3.834], [4.499, 4.961, 1.876], [2.249, 6.512, 3.826], [8.24, 2.135, 3.991], [5.177, 5.787, 7.135], [7.679, 7.697, 4.766], [1.835, 5.791, 7.651], [9.041, 4.443, 8.542], [7.757, 7.688, 3.046], [0.526, 8.535, 0.879], [0.47, 5.969, 8.638], [3.799, 5.985, 4.67], [5.045, 0.137, 0.25], [1.966, 6.032, 0.16], [6.847, 3.066, 0.173], [8.217, 1.289, 5.791], [3.342, 4.457, 3.214], [9.117, 6.291, 2.304], [0.333, 3.027, 0.113], [8.252, 3.928, 0.663], [0.587, 8.464, 7.152], [2.142, 7.631, 0.974], [7.3, 1.592, 8.637]], "H": [[2.28, 5.053, 0.759], [3.263, 0.493, 5.609], [4.834, 1.128, 0.868], [5.59, 1.454, 2.693], [2.21, 4.292, 2.92], [0.85, 3.87, 2.498], [3.471, 2.659, 1.367], [1.357, 3.056, 0.709], [1.266, 2.95, 7.056], [4.578, 0.912, 7.15], [5.911, 2.262, 5.423], [3.286, 0.709, 2.497], [1.341, 1.743, 5.363], [5.644, 2.985, 7.272], [1.266, 1.836, 2.694], [5.666, 3.109, 0.646], [1.107, 3.907, 5.179], [2.934, 3.854, 5.83], [2.068, 4.714, 7.234], [3.39, 2.005, 4.218], [3.903, 4.216, 8.688], [2.099, 1.04, 0.959], [2.486, 0.904, 7.321]]}}, "notes_on_the_results": {"known_limit": "A later test found that the cells of amorphous B₈₀H₂₀ at 2.102 g/cm³ (a packing of 95) have partly unmixed. On average, B is 96% of the atoms in a cell's richer half and 63% in the other, where a random mix would give about 86% and 74%. The means over the cells may therefore depend on their size, and needn't be a uniform film's. "}, "run_times": ["melt and quenches on learned NEPs in LAMMPS, and an anneal on PET-MAD-S 1.6, 6 runs (114 to 116 atoms): 6,205 to 6,564 s each on 4 vCPUs (AMD EPYC).", "r²SCAN+rVV10 relaxation in VASP, 6 runs (114 to 116 atoms): 349 to 905 s each on 16 vCPUs (AMD EPYC, Intel Xeon).", "r²SCAN response to a field in VASP, 3 runs (114 to 116 atoms): 312 to 834 s each on 16 vCPUs (AMD EPYC, Intel Xeon).", "r²SCAN+rVV10 force constants in VASP, 3 runs (114 to 116 atoms): 403 to 1,521 s each on 16 vCPUs (AMD EPYC, Intel Xeon).", "r²SCAN+rVV10 elastic constants in VASP, 6 runs (114 to 116 atoms): 326 to 847 s each on 16 vCPUs (AMD EPYC, Intel Xeon).", "HSE06 levels in VASP, 4 runs (114 to 116 atoms): 30 to 47 s each on 16 vCPUs (AMD EPYC, Intel Xeon).", "r²SCAN optical spectrum in VASP, 4 runs (114 to 116 atoms): 125 to 150 s each on 16 vCPUs (AMD EPYC, Intel Xeon).", "r²SCAN response to a field in VASP, with no result: 1,708 s on 16 vCPUs (AMD EPYC)."]}